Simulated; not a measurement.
{"formula": "RhBi2", "space_group": "Pnnm", "property": "optical response and colour of a metal", "method": {"name": "r²SCAN+rVV10", "program": "dft", "known_error": "In our tests on 21 metals, its reflectance near 633 nm missed the measured one by 4 percentage points in the median, but by 19 to 28 in copper, TiN and AuAl₂, and in an earlier test by 38 in VN."}, "notes": ["The spectrum is that of independent particles, without local fields or spin–orbit coupling. The free electrons' damping isn't calculated, but taken as 0.1 eV. The transitions between bands are smeared by 0.1 eV, and their lifetimes, which would smooth peaks and dips, are left out.", "A reflectance is a flat surface's at normal incidence, and the colour is that of its mirror reflection in daylight. They and ε are means over polarisations. The film is free-standing and has that mean ε, and the sunlight is AM1.5G. The sphere is far smaller than the wavelength, and a value for a range is a mean over photon energy.", "The lowest plasmon is taken as the first energy at which ε₁ rises through zero with an ε₂ under 2, or under 5 if that zero is sharp. The strongest peak of energy loss can lie far higher. Over 8 eV ε₁ often grazes zero, so the plasmon can be many eV wide, and another zero could have counted. Its energy hasn't been tested against measurement.", "The remaining notes are on the crystal's structure and ground state.", "A measured crystal that otherwise matches it is reported with a distortion to a lower symmetry, which the calculated one lacks."], "values": {"unscreened_plasma_energy_of_free_electrons_eV": 3.68, "least_unscreened_plasma_energy_over_polarisations_eV": 3.2, "polarisation_of_plasmon_and_onset": "along c", "lowest_plasmon_eV": 17.06, "interband_onset_eV": null, "reflectance_percent": {"450 nm": 59, "550 nm": 55, "633 nm": 51, "650 nm": 51}, "permittivity_at_633_nm": {"ε1": 14, "ε2": 24}, "interband_ε2": {"0.5 eV": 32, "0.75 eV": 30, "1 eV": 24, "1.25 eV": 23, "1.5 eV": 21, "2 eV": 24, "3 eV": 25, "5 eV": 7.8}, "colour_CIELAB": {"L*": 79, "a*": -1, "b*": -4, "C*": 4}, "sunlight_absorbed_by_an_opaque_piece_percent": 45, "daylight_through_a_10_nm_film_percent": 15, "width_of_hyperbolic_range_eV": 0.0, "absorption_of_a_small_sphere_in_water_um2_per_um3": {"400 to 700 nm": 8.4, "700 to 1350 nm": 4.4}, "mean_interband_ε2_from_800_to_2500_nm": 25}, "structure": {"cell": {"a": 5.933, "b": 6.847, "c": 3.615}, "sites": [["Rh", "2a", 0, 0, 0], ["Bi", "4g", 0.1984, 0.3575, 0]], "relaxed_in": "r²SCAN+rVV10", "starting_structure": "a calculated one from the Open Quantum Materials Database"}, "ground_state": {"method": "r²SCAN+rVV10", "program": "dft", "energy_above_hull_meV_per_atom": 12, "magnetic_order": "none"}, "notes_on_the_results": {"notes": ["The free electrons' plasma energy is 3.68 eV (3.2 along a, 3.2 along b and 4.5 along c). The plasmon is given for light polarised along c, where the crystal conducts best. That polarisation's ε₁ first rises through zero at 0.85 eV, but with an ε₂ of 13 that is too damped to count as a plasmon. The lowest zero that is sharp, or has little loss, is the plasmon at 17.06 eV.", "Up to 8 eV, the mean ε₂ of the transitions between bands has local peaks of 33 at 0.6 eV and 29 at 2.7 eV. For light polarised along c, the ε₂ of the transitions between bands is already over 1 at 0.3 eV, the lowest energy that is looked at, so no onset is given. A clear window, in which it stays under 1 just above the plasmon, is looked for only where the plasmon lies under 5 eV.", "At 633 nm, depending on the polarisation, it reflects 51% along a, 55% along b and 49% along c, a contrast of 6 points.", "The absorption of a small sphere of it in water has no strong, clear peak between 0.5 and 5 eV, but rises to 67 μm² per μm³ by 5 eV. The sphere's plasmon needs ε₁ near −3.5 and a small ε₂.", "From 0.40 eV to 0.85 eV, ε₁ is negative for one polarisation and positive for another, and that is the widest of several such stretches. But to count as hyperbolic it has to be larger in size than ε₂ in both, and no such range is 0.05 eV wide. Within that stretch it comes nearest at 0.56 eV, where ε is 17 + 51i along a, 4.9 + 50i along b and −34 + 19i along c.", "The remaining notes are on the crystal's structure and ground state.", "The crystal lies 12 meV per atom above another structure of this formula, a measured one (COD 1540264) in space group P2_1/c."]}, "run_times": {"this_property": ["r²SCAN+rVV10 single point with independent-particle optics (6 atoms, 420 k-points, 210-point k-mesh for the optics, 100 bands, k·p interpolation between the k-points): 59 s on 4 vCPUs (Intel Xeon)."]}}